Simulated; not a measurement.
{"material": "amorphous SiO₂/largely crystalline HfO₂ with an oxide layer of 50% Nd and 50% P", "family": "dipole layers between amorphous silica and largely crystalline hafnia", "design": {"dopant": "Nd", "codopant": "P", "share": 50}, "added_cations_1e14_per_cm2": {"Nd": 3.63, "P": 3.63}, "method": "Learned potentials made this structure. NEP89 quenched the two films, and PET-MAD relaxed them, and then, with every mass set to 25 u, melted the middle of the stack at 5000 K, held it at 3200 K for 4.5 ps, cooled it to 1400 K in 9 ps and then to 100 K, and relaxed it. r²SCAN in our DFT code at 500 eV (PAW, Γ point, dipole correction) then relaxed it for up to 12 steps, towards 0.12 eV/Å. Atoms tagged 0 stayed where the potentials put them, and those tagged 2 moved as one body. The undoped stacks' and crystalline oxides' values were calculated beforehand in our DFT code, with the same PAW files. A threshold shift is the vacuum step of a blank, which is the same stack with a layer of HfO₂, less this stack's. The learned potential is poor for open 4f shells, so it melted La in place of Nd, and only the DFT relaxation tells the two apart. There Nd is trivalent, with its 4f electrons held in the core, so their levels are left out of the gap. In trials with P alone, no chain of bonds joined the silica to the hafnia in 3 of 16 cells. The shift of such a cell is that of two separate faces with the oxide between them, and not of a bonded gate stack.", "check_against_measurements": "This method missed its check: for six elements, differences between mean shifts were 0.32 V off, where 0.25 was allowed and predicting no change gives 0.44. That supports a large change's direction, and not its size. The other quantities are unchecked. No measured shift was compared for Nd. No measured shift was compared for P.", "limits": "There is no silicon channel, gate metal or fixed charge, and the layer was put at the interface by hand. The potentials have no explicit long-range electrostatics. PET-MAD's energies favour large dipoles more than r²SCAN's do, so it probably exaggerates differences between layers. The slab's free faces can set its gap. The melt's height is fixed by an assumed volume for each oxide, which the added thickness mostly repeats.", "note": "This is one small glass. Its step scatters from glass to glass by 0.6 to 1.2 V, depending on the layer, so only the mean of many is a prediction. A state's shares are as our DFT code divides it among the atoms, and another division would give other shares.", "caution": "Some of these results are doubtful; see the notes after them.", "zero_of_the_shifts": "The blank only adds HfO₂ to HfO₂, which should shift nothing, yet its vacuum step lies 0.26 ± 0.05 V from that of the stack with no layer, for an unknown cause. So the zero of these shifts is unsure by about that much, and those from the blank were mostly more negative than the measured ones.", "threshold_shift_of_all_cells_V": {"mean": -0.519, "standard_error": 0.081, "cells": 128, "mean_from_the_stack_with_no_layer": -0.254}, "r2SCAN": {"vacuum_step_hafnia_less_silica_eV": -1.876, "slab_gap_eV": 4.257, "highest_filled_state_shares": {"O": 0.95, "Si": 0.04, "Hf": 0.0, "P": 0.0, "Nd": 0.01}, "lowest_empty_state_shares": {"O": 0.39, "Si": 0.0, "Hf": 0.61, "P": 0.0, "Nd": 0.0}, "threshold_shift_V": 0.174, "largest_force_left_eV_per_angstrom": 0.119, "dopants": {"Nd": {"effective_coordination_number": 4.5, "oxygen_bond_angstrom": 2.309, "share_of_its_oxygens_on_Si": 0.41, "share_of_its_oxygens_on_Hf": 0.53}, "P": {"effective_coordination_number": 3.98, "oxygen_bond_angstrom": 1.539, "share_of_its_oxygens_on_Si": 0.25, "share_of_its_oxygens_on_Hf": 0.69}}, "Si_O_Si_bridges": 41, "oxygens_on_one_Si": 14, "O_O_bonds": 0}, "structure_from_the_learned_potentials": {"cell_angstrom": [10.5, 10.5, 30.0], "elements": "O O O O O Si Si Si Si O Si Si O O O O O O O O Si Si O O Si Si O O O O Si O O Si Si O O Si O O Si Si Si Si O Si O O O O O O Si Si O O O Si O O O O O Si O O O O O Si O O Hf O Hf Hf Hf Hf O O O O O O O O O O O Hf O O O O O O O O O O O O O O Hf Hf Hf O O O O O Hf Hf Hf O O O O O Hf Hf Hf Hf Hf Hf O Hf O Hf Hf O O O O O Hf Hf O O Hf O O O P O O O O P O O Nd O P Nd O O P O O O Nd O O O O Nd", "tags": "011010011110010011100101011000111100001111111011100001110000000000111001221111211121211221222121121212211212212121211212122122221122111121222112111111111111111111111111", "positions_angstrom": [[1.5, 6.109, 8.606], [8.376, 1.584, 12.152], [7.089, 7.965, 16.244], [9.453, 1.032, 5.279], [9.053, 6.282, 14.822], [4.208, 8.184, 6.284], [9.647, 2.476, 6.074], [10.192, 6.48, 16.007], [2.463, 7.197, 15.578], [4.093, 10.298, 11.028], [8.304, 4.443, 9.358], [3.072, 6.487, 8.472], [7.533, 4.379, 7.975], [9.634, 7.226, 17.351], [8.498, 3.562, 5.66], [2.8, 2.696, 7.598], [2.244, 1.349, 9.919], [2.517, 3.565, 13.911], [5.851, 6.798, 11.665], [9.347, 2.106, 7.637], [7.524, 4.675, 6.389], [3.496, 4.823, 13.812], [7.769, 8.031, 7.718], [5.205, 4.255, 17.045], [6.704, 9.218, 7.747], [10.488, 6.526, 8.891], [0.857, 7.484, 15.507], [3.265, 4.152, 5.514], [8.193, 6.123, 6.004], [9.105, 8.671, 5.478], [2.556, 0.4, 11.228], [1.447, 9.806, 11.533], [9.01, 0.58, 9.801], [8.317, 4.871, 14.328], [9.963, 10.041, 5.79], [0.976, 9.902, 5.271], [5.645, 8.907, 6.562], [2.952, 1.328, 8.463], [6.438, 0.991, 10.493], [3.802, 1.403, 14.809], [7.372, 6.185, 11.686], [4.266, 6.594, 11.489], [7.966, 1.536, 10.639], [2.536, 1.938, 14.007], [9.761, 5.071, 9.111], [2.338, 2.895, 6.041], [9.379, 3.692, 14.368], [3.668, 6.637, 10.012], [7.522, 5.119, 12.95], [3.351, 7.867, 7.637], [0.69, 3.065, 5.909], [9.98, 10.101, 7.412], [4.397, 5.188, 6.152], [5.262, 0.046, 9.91], [5.913, 9.219, 9.21], [8.36, 7.37, 12.055], [5.934, 4.643, 5.949], [2.359, 10.478, 5.886], [3.961, 5.355, 7.72], [3.424, 9.337, 5.464], [2.252, 0.192, 7.518], [2.692, 1.472, 5.291], [4.458, 0.77, 8.726], [8.807, 7.499, 6.611], [10.143, 7.243, 7.474], [4.354, 6.725, 5.537], [10.378, 7.451, 10.166], [7.487, 5.467, 10.287], [8.177, 3.013, 10.043], [9.003, 0.622, 8.194], [7.481, 0.161, 7.764], [3.798, 5.248, 12.284], [3.987, 5.032, 24.3], [5.137, 3.281, 24.725], [7.954, 8.397, 20.674], [8.243, 8.8, 17.522], [5.472, 0.491, 15.382], [0.179, 3.141, 15.971], [10.387, 3.291, 24.729], [4.185, 9.536, 19.41], [1.46, 5.202, 19.097], [1.549, 3.476, 21.044], [2.695, 3.289, 24.676], [1.114, 1.743, 14.823], [5.458, 5.033, 22.911], [7.887, 2.011, 18.572], [9.28, 6.786, 20.789], [5.456, 8.534, 22.909], [10.384, 10.29, 24.724], [5.701, 3.267, 19.043], [7.942, 10.288, 24.675], [7.984, 8.538, 22.717], [5.458, 1.536, 22.906], [8.846, 2.096, 16.239], [2.692, 10.286, 24.672], [10.121, 1.31, 19.97], [0.372, 5.068, 16.295], [2.736, 1.541, 22.717], [3.275, 7.04, 16.908], [2.734, 8.54, 22.712], [6.692, 3.068, 20.838], [5.134, 10.285, 24.722], [5.132, 6.783, 24.724], [7.135, 4.688, 15.498], [2.808, 8.43, 20.557], [1.322, 10.291, 23.199], [0.227, 3.478, 19.557], [7.985, 5.037, 22.72], [10.383, 6.787, 24.725], [6.706, 5.02, 18.999], [7.94, 6.791, 24.675], [7.305, 10.336, 20.975], [6.576, 3.285, 23.199], [8.271, 1.632, 20.7], [1.326, 3.291, 23.201], [6.124, 2.429, 15.65], [6.782, 6.781, 21.111], [7.987, 1.54, 22.718], [9.535, 8.897, 19.4], [7.944, 3.288, 24.676], [2.782, 5.107, 20.603], [3.985, 8.534, 24.297], [9.235, 8.538, 24.303], [8.037, 5.124, 20.532], [6.572, 6.784, 23.2], [9.238, 5.037, 24.304], [2.691, 6.79, 24.668], [3.99, 1.534, 24.3], [1.516, 10.057, 20.96], [0.154, 6.796, 19.334], [6.573, 10.286, 23.199], [0.207, 8.54, 22.913], [0.574, 2.635, 17.777], [4.127, 4.0, 19.729], [4.808, 1.397, 18.635], [3.925, 6.797, 20.077], [9.239, 1.54, 24.304], [0.688, 10.291, 19.183], [0.208, 1.543, 22.913], [2.736, 5.035, 22.715], [1.321, 6.789, 23.196], [6.969, 8.314, 18.892], [4.515, 10.078, 16.98], [0.206, 5.039, 22.911], [3.98, 0.132, 18.332], [2.906, 8.52, 14.652], [9.196, 3.444, 20.937], [1.492, 6.847, 21.074], [7.226, 0.213, 17.013], [8.376, 1.177, 17.367], [2.641, 5.952, 14.546], [9.518, 9.18, 13.754], [7.339, 8.352, 13.963], [5.055, 7.183, 14.309], [4.176, 8.286, 13.787], [9.323, 0.882, 13.9], [7.162, 0.12, 14.433], [1.529, 8.36, 18.959], [5.806, 3.904, 15.699], [2.53, 1.412, 12.503], [9.528, 0.141, 17.578], [4.895, 4.347, 14.535], [5.24, 6.831, 18.111], [9.486, 5.04, 19.038], [3.612, 7.869, 12.368], [2.465, 0.436, 18.272], [4.949, 9.596, 13.783], [0.29, 8.044, 12.231]]}, "structure_after_r2SCAN": {"cell_angstrom": [10.5, 10.5, 30.0], "elements": "O O O O O Si Si Si Si O Si Si O O O O O O O O Si Si O O Si Si O O O O Si O O Si Si O O Si O O Si Si Si Si O Si O O O O O O Si Si O O O Si O O O O O Si O O O O O Si O O Hf O Hf Hf Hf Hf O O O O O O O O O O O Hf O O O O O O O O O O O O O O Hf Hf Hf O O O O O Hf Hf Hf O O O O O Hf Hf Hf Hf Hf Hf O Hf O Hf Hf O O O O O Hf Hf O O Hf O O O P O O O O P O O Nd O P Nd O O P O O O Nd O O O O Nd", "tags": "011010011110010011100101011000111100001111111011100001110000000000111001221111211121211221222121121212211212212121211212122122221122111121222112111111111111111111111111", "positions_angstrom": [[1.5, 6.109, 8.606], [8.459, 1.554, 12.149], [7.074, 8.165, 16.298], [9.453, 1.032, 5.279], [9.003, 6.42, 14.96], [4.208, 8.184, 6.284], [9.647, 2.476, 6.074], [10.152, 6.61, 16.149], [2.502, 7.178, 15.665], [4.129, 10.377, 11.074], [8.352, 4.419, 9.344], [3.072, 6.487, 8.472], [7.533, 4.379, 7.975], [9.603, 7.421, 17.465], [8.498, 3.562, 5.66], [2.8, 2.696, 7.598], [2.272, 1.385, 9.936], [2.537, 3.533, 13.736], [5.846, 6.705, 11.53], [9.347, 2.106, 7.637], [7.524, 4.675, 6.389], [3.477, 4.816, 13.828], [7.769, 8.031, 7.718], [5.174, 4.459, 17.141], [6.704, 9.218, 7.747], [10.468, 6.441, 8.854], [0.899, 7.498, 15.63], [3.265, 4.152, 5.514], [8.193, 6.123, 6.004], [9.105, 8.671, 5.478], [2.548, 0.367, 11.201], [1.515, 9.667, 11.266], [9.033, 0.566, 9.8], [8.289, 5.003, 14.432], [9.963, 10.041, 5.79], [0.976, 9.902, 5.271], [5.645, 8.907, 6.562], [2.952, 1.328, 8.463], [6.471, 0.974, 10.515], [3.708, 1.418, 14.815], [7.394, 6.261, 11.706], [4.258, 6.622, 11.479], [7.997, 1.525, 10.649], [2.425, 1.937, 14.012], [9.82, 4.94, 8.954], [2.338, 2.895, 6.041], [9.346, 3.809, 14.493], [3.63, 6.655, 10.018], [7.566, 5.255, 13.022], [3.351, 7.867, 7.637], [0.69, 3.065, 5.909], [9.98, 10.101, 7.412], [4.397, 5.188, 6.152], [5.272, 0.065, 9.916], [5.913, 9.229, 9.214], [8.222, 7.562, 12.115], [5.934, 4.643, 5.949], [2.359, 10.478, 5.886], [3.961, 5.355, 7.72], [3.424, 9.337, 5.464], [2.252, 0.192, 7.518], [2.692, 1.472, 5.291], [4.458, 0.77, 8.726], [8.807, 7.499, 6.611], [10.143, 7.243, 7.474], [4.354, 6.725, 5.537], [10.225, 7.256, 10.183], [7.738, 5.5, 10.365], [8.159, 3.002, 10.042], [9.003, 0.622, 8.194], [7.481, 0.161, 7.764], [3.766, 5.326, 12.331], [3.888, 5.241, 24.476], [5.038, 3.49, 24.901], [7.82, 8.588, 20.827], [8.127, 8.938, 17.657], [5.365, 0.582, 15.487], [0.084, 3.242, 16.135], [10.288, 3.5, 24.905], [4.056, 9.77, 19.594], [1.346, 5.411, 19.268], [1.458, 3.68, 21.204], [2.596, 3.498, 24.852], [1.029, 1.888, 14.921], [5.358, 5.242, 23.087], [7.771, 2.176, 18.715], [9.16, 6.989, 20.977], [5.357, 8.743, 23.084], [10.284, 10.499, 24.9], [5.596, 3.461, 19.182], [7.842, 10.497, 24.85], [7.884, 8.747, 22.893], [5.359, 1.745, 23.082], [8.739, 2.22, 16.376], [2.593, 10.495, 24.847], [9.979, 1.489, 20.169], [0.216, 5.157, 16.5], [2.637, 1.75, 22.892], [3.328, 7.102, 16.998], [2.635, 8.749, 22.888], [6.561, 3.273, 20.993], [5.035, 10.494, 24.897], [5.032, 6.992, 24.899], [7.091, 4.74, 15.563], [2.689, 8.659, 20.727], [1.223, 10.5, 23.374], [0.116, 3.677, 19.729], [7.886, 5.246, 22.895], [10.284, 6.996, 24.901], [6.648, 5.188, 19.143], [7.841, 7.0, 24.85], [7.185, 10.528, 21.151], [6.476, 3.494, 23.375], [8.137, 1.829, 20.865], [1.226, 3.5, 23.376], [5.979, 2.512, 15.865], [6.663, 6.971, 21.287], [7.888, 1.749, 22.894], [9.416, 9.07, 19.579], [7.845, 3.497, 24.852], [2.663, 5.324, 20.764], [3.886, 8.743, 24.473], [9.136, 8.747, 24.478], [7.936, 5.319, 20.702], [6.472, 6.994, 23.376], [9.139, 5.246, 24.479], [2.592, 6.999, 24.843], [3.891, 1.743, 24.476], [1.391, 10.27, 21.133], [0.034, 7.011, 19.515], [6.474, 10.495, 23.375], [0.107, 8.749, 23.088], [0.436, 2.774, 17.969], [4.054, 4.359, 19.764], [4.66, 1.628, 18.847], [3.809, 7.032, 20.286], [9.14, 1.749, 24.479], [0.559, 10.499, 19.35], [0.109, 1.752, 23.088], [2.637, 5.244, 22.89], [1.221, 6.998, 23.372], [6.863, 8.392, 19.019], [4.39, 10.333, 17.156], [0.107, 5.248, 23.086], [3.851, 0.359, 18.509], [2.986, 8.437, 14.681], [9.083, 3.636, 21.104], [1.38, 7.052, 21.247], [7.113, 0.35, 17.186], [8.258, 1.323, 17.521], [2.655, 5.865, 14.712], [9.486, 9.403, 13.794], [7.355, 8.544, 14.064], [5.186, 7.182, 14.247], [4.258, 8.273, 13.804], [9.185, 1.078, 14.061], [7.108, 0.293, 14.589], [1.42, 8.572, 19.135], [5.744, 4.008, 15.808], [2.296, 1.213, 12.589], [9.416, 0.302, 17.753], [4.858, 4.358, 14.6], [5.124, 6.865, 18.407], [9.382, 5.252, 19.224], [3.71, 7.936, 12.367], [2.335, 0.652, 18.448], [4.993, 9.61, 13.886], [0.054, 8.274, 12.079]]}, "notes_on_the_results": {"known_limit": "Where our DFT code holds a lanthanide's 4f shell in the core, it uses pslibrary's PAW files with an added f projector. That projector was set by agreement with VASP, so a repeat in VASP isn't wholly independent. "}, "run_times": ["melt and quench of 2 cells with the learned potential PET-MAD, 64 runs (168 atoms): 2,090 to 5,038 s each on 4 vCPUs (AMD EPYC, Intel Xeon).", "r²SCAN relaxation in our DFT code, 128 runs (168 atoms): 156 to 801 s each on 16 vCPUs (AMD EPYC, Intel Xeon).", "HSE06 single point in our DFT code, 4 runs (168 atoms): 459 to 855 s each on 16 vCPUs (AMD EPYC, Intel Xeon)."]}